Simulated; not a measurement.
{"formula": "CaCu2ZnAl", "space_group": "Imm2", "property": "orbital make-up of the electronic states", "method": {"name": "r²SCAN, with Löwdin's projections of the states", "program": "our DFT code", "known_error": "In our tests on 61 crystals, our DFT code and VASP agreed within 0.05 eV on a centre and 1 point on a share nine times in ten, but another choice of orbitals often changes a share by 10 to 60% of itself, and typically moves a centre by 0.1 eV, or by 0.3 for an early metal's d and 0.7 for a metal's p."}, "notes": ["Our DFT code projects the states on free atoms' orbitals, made orthogonal by Löwdin's method, and our own script averages over energy, so counts and shares are approximate.", "A shell's centre is the mean energy of the middle 80% of its filled states, over all its element's atoms, and its marks are the means around their 10% and 90% points. Its count includes its share of the bonds, so a formally empty shell has one too.", "In our tests against measurement (in arXiv:1505.05245 and arXiv:2007.11150), r²SCAN put the d states of Zn and Cd 1.6 to 3.2 eV too high.", "Energies are from the Fermi level, and states are counted down to −12 eV, or −17 for Zn 3d and Al 3p. A shell may have gaps between its marks, so its centre is a mean and needn't be a level. Weight in a distant band can pull a mark far out, and the centre too.", "Densities of states are of both spins, and are converged to about 5%, except beside narrow peaks and in dips. Those at the Fermi level are averaged over about 0.1 eV, so beside a steep edge they take in its tail.", "The empty d shell of Ca is projected on for the shares, and not for the counts.", "The d shell of Ca is wide enough to take in part of the neighbours' states, so its weight at the Fermi level can be too high."], "caution": "Some of these results are doubtful; see the notes after them.", "values": {"filled_shells": {"Cu 3d": {"electrons_per_atom": 9.8, "centre_eV": -3.21, "lower_mark_eV": -4.0, "upper_mark_eV": -2.3}, "Zn 3d": {"electrons_per_atom": 10.0, "centre_eV": -7.55, "lower_mark_eV": -7.7, "upper_mark_eV": -7.4}, "Al 3p": {"electrons_per_atom": 3.0, "centre_eV": -2.84, "lower_mark_eV": -6.3, "upper_mark_eV": -0.4}}, "states_at_the_fermi_level_per_eV_per_atom": 0.52, "mean_states_per_eV_per_atom_in_ranges_from_the_fermi_level": {"−1.5 to 0 eV": 0.41, "−0.3 to 0 eV": 0.43, "0 to 0.3 eV": 0.5, "0 to 1.5 eV": 0.42}, "shares_at_the_fermi_level_percent": {"Ca 3d": 26, "Al 3p": 25, "Cu 3d": 8, "the rest": 41}, "states_at_the_fermi_level_per_eV_per_atom_of_its_element": {"Ca 3d": 0.68, "Cu 3d": 0.1, "Zn 3d": 0.012, "Al 3p": 0.64}}, "structure": {"cell": {"a": 3.895, "b": 4.126, "c": 10.854}, "sites": [["Ca", "2a", 0, 0, 0], ["Cu", "2a", 0, 0, 0.3908], ["Cu", "2b", 0, 0.5, 0.2601], ["Zn", "2a", 0, 0, 0.6163], ["Al", "2b", 0, 0.5, 0.7567]], "relaxed_in": "r²SCAN", "starting_structure": "a calculated one from the Alexandria database"}, "ground_state": {"method": "r²SCAN", "program": "our DFT code", "energy_above_hull_meV_per_atom": 100, "magnetic_order": "none"}, "notes_on_the_results": {"notes": ["Within 1.5 eV of the Fermi level the density of states, per eV and atom and averaged over about 0.1 eV, is highest (0.53) at −1.25 eV. Within 1.5 eV of the Fermi level it is lowest (0.31) at the lower end of that range.", "The rest of the states lies in shells that aren't named, such as most elements' outer s, or in no orbital, as between the atoms. At the Fermi level it is so large that the named shells are a poor description. Most metals' empty p shells aren't projected on, so their neighbours' counts and shares take in part of that weight."]}, "run_times": {"this_property": ["Our DFT code, r²SCAN single point with density of states, 2 runs (5 atoms, 10×10×10 k-mesh, 18×18×18 k-mesh for the density of states): 26 to 37 s each on 16 vCPUs (AMD EPYC).", "Of these, the runs added for the analysis of the shells (methods run: r²SCAN) used 9.9 vCPU-minutes.", "Of these, the runs added for the analysis of the Fermi level (methods run: r²SCAN) used 6.9 vCPU-minutes.", "A calculation may also rest on runs that weren't added for it."]}}